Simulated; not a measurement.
{"formula": "As2S3", "space_group": "C2/m", "property": "quasiparticle band gap", "method": {"name": "G₀W₀ from r²SCAN, without phonons or spin–orbit coupling, but for the values that name the coupling", "program": "dft", "known_error": "In our tests on 44 semiconductors without heavy atoms, none an oxide, G₀W₀ from r²SCAN missed the measured band gap by 0.15 eV on average, and was more often too wide."}, "notes": ["For the gap with spin–orbit coupling, each band edge is moved as the coupling moves it in r²SCAN.", "The DFT code gives the quasiparticle levels, and our own scripts extrapolate them in plane waves and k-points and interpolate them onto a denser mesh of k-points.", "Coordinates of k are in the reciprocal axes of the conventional cell."], "caution": "Some of these results are doubtful; see the notes after them.", "structure": {"cell": {"a": 13.394, "b": 3.557, "c": 9.2, "beta": 95.42}, "sites": [["As", "4i", 0.1124, 0, 0.4292], ["As", "4i", 0.2965, 0, 0.8665], ["S", "4i", 0.139, 0, 0.9547], ["S", "4i", 0.2621, 0, 0.3308], ["S", "4i", 0.468, 0, 0.7059]], "relaxed_in": "r²SCAN+rVV10", "starting_structure": "a calculated one from the Open Quantum Materials Database"}, "values": {"band_gap_eV": 1.42, "gap_type": "indirect", "valence_top_at": "near k = (0, 0.13, 0)", "conduction_bottom_at": "near k = (0.12, 0, 0.37)", "least_direct_gap_eV": 1.57, "least_direct_gap_at": "near k = (0.14, 0, 0.3)", "numerical_error_eV": 0.06, "quasiparticle_weight_at_valence_top": 0.75, "quasiparticle_weight_at_conduction_bottom": 0.77, "gap_between_the_same_states_in_r²SCAN_eV": 0.99, "gap_between_the_same_states_with_bare_exchange_eV": 5.9, "band_gap_with_spin_orbit_eV": 1.42, "least_direct_gap_with_spin_orbit_eV": 1.56}, "measured": ["Measured on As2S3 (amorphous, glass): band gap 2.5 eV.", "Measured on As2S3 (amorphous): optical gap 2.39 eV (298 K, approximate).", "Measured on As2S3 (amorphous): optical gap 2.3 eV (absorption edge, glass).", "Measured on As2S3 (phase not stated): smallest direct gap 2.9 eV (single crystal, optical absorption and reflectivity).", "Measured on As2S3 (phase not stated): smallest direct gap 2.9 eV (single crystal, 10 K, strong direct-transition edge, optical absorption)."], "ground_state": {"method": "r²SCAN+rVV10", "program": "dft", "energy_above_hull_meV_per_atom": 61, "band_gap_eV": 0.96, "magnetic_order": "none"}, "notes_on_the_results": {"notes": ["G₀W₀ starts from r²SCAN without rVV10, whose gap on this structure is 0.98 eV.", "In r²SCAN+rVV10 the valence-band top is at a point near k = (0, 0.22, 0.5), where G₀W₀'s band is too near its own top to tell which is higher.", "On 80 k-points, with the screening and the empty bands cut off at 100 eV, G₀W₀'s gap is an unconverged 1.35 eV. Extrapolating the mesh, from 25 and 80 points, changes that by 0.00 eV. Extrapolating the basis, by runs with harder PAW files and cutoffs of up to 260 eV on a coarser mesh, and by a remainder that is fitted to higher cutoffs in small cells, changes it by +0.07 eV. An edge lies between the mesh's points, where the correction is interpolated. The numerical error is about ±0.06 eV, mostly from the basis.", "Spin–orbit coupling changes r²SCAN's gap by under 0.02 eV.", "The remaining notes are on the crystal's structure and ground state.", "The crystal lies 61 meV per atom above another structure of this formula, a measured one (COD 9008211) in space group P2_1/c, whose strongest bonds, judged by their lengths, form layers."]}, "run_times": {"this_property": ["G₀W₀@r²SCAN quasiparticle energies with their ground state, 4 runs (10 atoms): from 5 s (3 k-points, 543 bands, 100 eV screening cutoff) to 20 s (25 k-points, 543 bands, 100 eV screening cutoff) on 4 vCPUs (AMD EPYC), summing to 47 s.", "G₀W₀@r²SCAN quasiparticle energies with their ground state (10 atoms, 80 k-points, 543 bands, 100 eV screening cutoff): 29 s on 60 vCPUs (AMD EPYC).", "G₀W₀@r²SCAN quasiparticle energies with their ground state (10 atoms, 3 k-points, 2,125 bands, 260 eV screening cutoff): 11 s on 16 vCPUs (AMD EPYC).", "r²SCAN+rVV10 single point with band energies (10 atoms, 108 k-points, bands at 30 k-points): 5 s on 16 vCPUs (Intel Xeon).", "r²SCAN+rVV10 single point with band energies (10 atoms, 108 k-points, bands at 5 k-points): 6 s on 4 vCPUs (AMD EPYC).", "r²SCAN single point, 2 runs (10 atoms): 12 s (60 k-points) and 24 s (180 k-points) on 4 vCPUs (AMD EPYC).", "r²SCAN single point with band energies (10 atoms, 60 k-points, bands at 89 k-points): 7 s on 16 vCPUs (AMD EPYC).", "r²SCAN single point with band energies, 2 runs (10 atoms, 60 k-points): 11 s (bands at 48 k-points) and 14 s (bands at 73 k-points) on 4 vCPUs (AMD EPYC).", "r²SCAN+SOC single point with band energies (10 atoms, 60 k-points, with a search for the band edges over many further k-points): 9 s on 16 vCPUs (AMD EPYC).", "r²SCAN single point with band energies (10 atoms, 60 k-points, bands at 3 k-points): 4 s on 4 vCPUs (AMD EPYC).", "Together these used 45 vCPU-minutes."]}}